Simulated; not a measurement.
{"formula": "Ta3Ru5B2", "space_group": "P4/mbm", "property": "electric field gradients and quadrupole couplings", "method": {"name": "r²SCAN", "program": "dft", "known_error": "In our tests on 74 crystals, 83 quadrupole couplings of various elements lay typically 10% from the measured ones, and within 25% four times in five, though small ones can be far off."}, "notes": ["The gradients are for atoms at rest. Vzz is the tensor's principal value of largest size. A coupling is the size of eQVzz/h, for the isotope's tabulated quadrupole moment Q (Stone, IAEA, INDC(NDS)-0833, 2021). A site's number counts its element's sites in the structure's order.", "Spin–orbit coupling is left out, which can move the gradients at and beside Ta. In our tests it moved some heavy elements' by next to nothing, and Bi's in Bi₂Se₃ by over half."], "structure": {"cell": {"a": 9.395, "c": 2.994}, "sites": [["Ta", "2a", 0, 0, 0], ["Ta", "4g", 0.1763, 0.6763, 0], ["Ru", "2c", 0, 0.5, 0.5], ["Ru", "8j", 0.0712, 0.2182, 0.5], ["B", "4g", 0.3787, 0.8787, 0]], "relaxed_in": "r²SCAN", "starting_structure": "a calculated one from the Materials Project"}, "values": {"sites": {"Ta1": {"Vzz_1e21_V_per_m2": -11.1, "asymmetry": 0.0, "isotope": "181Ta", "quadrupole_coupling_size_MHz": 853, "highest_NQR_line_MHz": 183}, "Ta2": {"Vzz_1e21_V_per_m2": -15.6, "asymmetry": 0.6, "isotope": "181Ta", "quadrupole_coupling_size_MHz": 1196, "highest_NQR_line_MHz": 247}, "Ru1": {"Vzz_1e21_V_per_m2": 7.51, "asymmetry": 0.53, "isotope": "101Ru", "quadrupole_coupling_size_MHz": 83.5, "highest_NQR_line_MHz": 23.9}, "Ru2": {"Vzz_1e21_V_per_m2": -3.61, "asymmetry": 0.73, "isotope": "101Ru", "quadrupole_coupling_size_MHz": 40.2, "highest_NQR_line_MHz": 11.1}, "B": {"Vzz_1e21_V_per_m2": -0.19, "asymmetry": 0.29, "Vzz_axis": "along c", "isotope": "11B", "quadrupole_coupling_size_MHz": 0.189, "highest_NQR_line_MHz": 0.096}}}, "ground_state": {"method": "r²SCAN", "program": "dft", "energy_above_hull_meV_per_atom": 0, "magnetic_order": "none"}, "notes_on_the_results": {"notes": ["By Löwdin's projections, B's p orbital along the axis of Vzz holds 0.86 electrons, and the two across it 0.90 each on average. These counts move charge from anions to cations, so they compare only between sites with like neighbours, and to about 0.03 electron. In our tests an imbalance of under 0.2 electron followed the gradient poorly.", "At Ta1, Ta2, Ru1 and Ru2, a coarser mesh of k-points may change the gradient by up to a quarter, or by 0.04 × 10²¹ V/m² where it is small."]}, "run_times": {"this_property": ["r²SCAN single point with electric field gradients, 2 runs (20 atoms): 11 s (324 k-points) and 17 s (700 k-points) on 16 vCPUs (AMD EPYC).", "r²SCAN single point (20 atoms, 324 k-points): 16 s on 16 vCPUs (AMD EPYC).", "Together these used 12 vCPU-minutes."]}}